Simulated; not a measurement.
{"formula": "BaAgScTe3", "space_group": "P2_1/m", "property": "orbital make-up of the electronic states", "method": {"name": "r²SCAN+rVV10, with Löwdin's projections of the states", "program": "our DFT code", "known_error": "In our tests on 61 crystals, our DFT code and VASP agreed within 0.05 eV on a centre and 1 point on a share nine times in ten, but another choice of orbitals often changes a share by 10 to 60% of itself, and typically moves a centre by 0.1 eV, or by 0.3 for an early metal's d and 0.7 for a metal's p."}, "notes": ["Our DFT code projects the states on free atoms' orbitals, made orthogonal by Löwdin's method, and our own script averages over energy, so counts and shares are approximate.", "A shell's centre is the mean energy of the middle 80% of its filled states, over all its element's atoms, and its marks are the means around their 10% and 90% points. Its count includes its share of the bonds, so a formally empty shell has one too.", "Energies are from the valence-band top, and states are counted down to −12 eV, or −17 for Ba 5p, Sc 3d, Te 5s and Te 5p. A shell may have gaps between its marks, so its centre is a mean and needn't be a level. Weight in a distant band can pull a mark far out, and the centre too.", "The shares of the highest filled and the lowest empty state are means over any states that are degenerate with them. Those within 0.3 eV can differ, since a flatter band nearby can outweigh that state.", "The rest of the states lies in shells that aren't named, such as most elements' outer s, or in no orbital, as between the atoms. Most metals' empty p shells aren't projected on, so their neighbours' counts and shares take in part of that weight.", "The empty d shell of Ba is projected on for the shares, and not for the counts.", "The d shells of Ba and Sc are wide enough to take in part of the neighbours' states, so their weight in the filled states can be too high.", "These states are calculated without spin–orbit coupling, which would split Ba 5p and Te 5p.", "The remaining notes are on the crystal's structure and ground state.", "r²SCAN+rVV10 puts Cu's and Ag's filled d levels too high, so such a compound's gap is typically 0.6 to 1.1 eV too narrow, and can close.", "With spin–orbit coupling a gap in r²SCAN+rVV10 is usually too narrow, so it needn't be nearer the real one than the gap without."], "structure": {"cell": {"a": 8.789, "b": 4.396, "c": 10.037, "beta": 106.37}, "sites": [["Ag", "2e", 0.0779, 0.25, 0.0875], ["Ba", "2e", 0.2126, 0.25, 0.7603], ["Sc", "2e", 0.6805, 0.25, 0.6571], ["Te", "2e", 0.104, 0.25, 0.3727], ["Te", "2e", 0.549, 0.25, 0.3536], ["Te", "2e", 0.735, 0.25, 0.9583]], "relaxed_in": "r²SCAN+rVV10", "starting_structure": "a calculated one from the Alexandria database"}, "values": {"filled_shells": {"Ag 4d": {"electrons_per_atom": 9.9, "centre_eV": -4.45, "lower_mark_eV": -5.1, "upper_mark_eV": -2.8}, "Ba 5p": {"electrons_per_atom": 6.0, "centre_eV": -13.64, "lower_mark_eV": -13.8, "upper_mark_eV": -13.0}, "Sc 3d": {"electrons_per_atom": 1.7, "centre_eV": -2.42, "lower_mark_eV": null, "upper_mark_eV": -1.2}, "Te 5s": {"electrons_per_atom": 1.8, "centre_eV": -10.92, "lower_mark_eV": -11.5, "upper_mark_eV": -9.3}, "Te 5p": {"electrons_per_atom": 4.9, "centre_eV": -2.43, "lower_mark_eV": -4.3, "upper_mark_eV": -1.0}}, "shares_within_0.3_eV_of_the_valence_band_top_percent": {"Te 5p": 79, "Ag 4d": 9, "Sc 3d": 5, "Ba 5d": 4, "the rest": 2}, "shares_within_0.3_eV_of_the_conduction_band_bottom_percent": {"Sc 3d": 63, "Ba 5d": 23, "Te 5p": 5, "Te 5s": 1, "Ag 4d": 1, "the rest": 7}, "shares_of_the_highest_filled_state_percent": {"Te 5p": 83, "Ag 4d": 10, "Sc 3d": 3, "Ba 5d": 2, "the rest": 1}, "shares_of_the_lowest_empty_state_percent": {"Sc 3d": 60, "Ba 5d": 29, "Te 5p": 3, "Te 5s": 1, "the rest": 7}}, "ground_state": {"method": "r²SCAN+rVV10", "program": "our DFT code", "energy_above_hull_meV_per_atom": 0, "magnetic_order": "none"}, "notes_on_the_results": {"notes": ["Part of Sc 3d lies far down, among the s bands, which pull its lower mark down to −6.9 eV, so that isn't given as a value.", "The highest energy at which Ba 5p holds most of the states is −13.39 eV, and the next band begins 1.50 eV above that."]}, "run_times": {"this_property": ["Our DFT code, r²SCAN+rVV10 single point with density of states, 2 runs (12 atoms, 84 k-points, 546-point k-mesh for the density of states): 42 to 57 s each on 16 vCPUs (AMD EPYC).", "Of these, the runs added for the analysis of the shells (methods run: r²SCAN+rVV10) used 11 vCPU-minutes.", "Of these, the runs added for the analysis of the band edges (methods run: r²SCAN+rVV10) used 15 vCPU-minutes.", "A calculation may also rest on runs that weren't added for it."]}}